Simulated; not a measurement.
{"material": "β-Al₁.₅In₀.₅O₃/β-Al₀.₇₅In₀.₂₅GaO₃ on β-Ga₂O₃(010)", "family": "junctions of β-Ga₂O₃'s alloys", "design": {"substrate": "beta-Ga2O3", "face": "010", "first": "beta-Al1.5In0.5O3", "second": "beta-Al0.75In0.25GaO3"}, "junction": "β-Al₁.₅In₀.₅O₃/β-Al₀.₇₅In₀.₂₅GaO₃ on β-Ga₂O₃(010)", "structure": "β-gallia", "substrate": "β-Ga₂O₃", "face": "(010)", "method": {"program": "dft", "version": "0.2.0 for most permittivities and relaxations of superlattices", "settings": "PAW at 520 eV. Each layer is relaxed in r²SCAN as a strained bulk crystal. Its band edges are those of a dielectric-dependent hybrid, which is PBE0 with its share of exact exchange set once to the inverse of the layer's electronic permittivity in r²SCAN. r²SCAN adds the shifts from a finer k-mesh and from spin–orbit coupling. The potentials at the atoms of an r²SCAN superlattice line up the two layers, whose middles are held while the interfaces relax, and the barriers are the mean of its two interfaces'."}, "check_against_measurements": {"summary": "The barrier for electrons was compared with 10 measured junctions of β-(Al,Ga)₂O₃ on β-Ga₂O₃ (Bhuiyan et al., 2020, 2021 and 2023; Wakabayashi et al., 2018), each a valence offset from photoemission plus measured gaps, with up to 52% Al, which was rounded to eighths. Its mean error was 0.07 eV in a value and 0.12 eV in a change between two junctions, but nine of the ten come from one laboratory and are uncertain by 0.15 to 0.2 eV, and four are on (100), which isn't offered here since its calculated value depends by up to 0.2 eV on where the alloy's cell is cut. The barrier for holes, on which the type of alignment rests, failed its check, and the face's effect, alloys with In or more Al, other substrates and the gaps are unchecked.", "properties": {"barrier for electrons": {"bar": "met", "least_change_taken_as_resolved": "0.2 eV"}}, "failed": {"barrier for holes": "an error in a change of 0.133 eV, against a bar of 0.06 and 0.125 for predicting no change"}}, "warnings": "An alloy is one small ordered cell, the interfaces are undoped, and the atoms don't vibrate. Whether a layer could be grown, or would relax its strain, separate or take another structure, is untested.", "definitions": "The barrier for electrons is the second layer's conduction edge less the first's, and that for holes is the first's valence edge less the second's. Of the four methods, the last is the result, and the only one that the check against measurements speaks of. The substrate only sets the lattice in the plane. Strain is positive under tension, against a lattice that in an alloy is interpolated linearly between calculated ones.", "barriers_from_the_first_layer_into_the_second_eV": {"r²SCAN": {"electrons": -0.268, "holes": -0.059}, "HSE06": {"electrons": -0.194, "holes": -0.083}, "dielectric-dependent hybrid": {"electrons": -0.275, "holes": -0.262}, "that hybrid with spin–orbit coupling": {"electrons": -0.275, "holes": -0.262}}, "calculated_alignment": "straddling (type I)", "layers": [{"material": "β-Al₁.₅In₀.₅O₃", "is_an_ordered_model_of_an_alloy": true, "strains_along_the_cell_vectors_in_the_plane_percent": [0.64, -0.24], "principal_strains_in_the_plane_percent": [-0.8, 0.88], "strain_along_the_growth_percent": 0.58, "mean_bonds_A": {"In–O": 2.139, "Al–O": 1.971, "Al–O in tetrahedra": 1.776}, "electronic_permittivity_r2scan": 3.22, "share_of_exact_exchange": 0.311, "orbitals_of_the_edges_r2scan": {"valence": {"O 2p": 0.969, "Al 3p": 0.02}, "conduction": {"O 2s": 0.283, "O 2p": 0.092, "In 5s": 0.316, "In 5p": 0.021, "Al 3s": 0.28, "Al 3p": 0.008}}, "gap_eV": {"r²SCAN": 3.667, "HSE06": 4.723, "dielectric-dependent hybrid": 6.077, "that hybrid with spin–orbit coupling": 6.079}, "structure_before_relaxing_A": {"symbols": ["O", "O", "O", "O", "O", "O", "O", "O", "O", "O", "O", "O", "In", "In", "Al", "Al", "Al", "Al", "Al", "Al"], "cell": [[5.809, 0.0, 0.0], [-2.925066, 11.899769, 0.0], [0.0, 0.0, 3.034343]], "positions": [[0.156354, 1.963462, 0.0], [2.764431, 2.05866, 0.0], [0.04208, 5.902285, 0.0], [2.841854, 5.997484, 0.0], [0.119503, 9.841109, 0.0], [2.72758, 9.936307, 0.0], [4.304387, 0.047599, 1.517172], [1.582036, 3.891225, 1.517172], [4.190113, 3.986423, 1.517172], [-1.306179, 7.913346, 1.517172], [1.301898, 8.008545, 1.517172], [-1.420453, 11.85217, 1.517172], [2.990452, 4.045922, 0.0], [-0.106518, 7.853848, 0.0], [1.356015, 1.903963, 1.517172], [1.527919, 9.995806, 1.517172], [4.354899, 1.070979, 0.0], [-1.470965, 10.82879, 0.0], [-0.008432, 4.878905, 1.517172], [2.892366, 7.020864, 1.517172]]}, "structure_after_relaxing_A": {"symbols": ["O", "O", "O", "O", "O", "O", "O", "O", "O", "O", "O", "O", "In", "In", "Al", "Al", "Al", "Al", "Al", "Al"], "cell": [[5.809, 0.0, 0.0], [-2.925066, 11.899769, 0.0], [0.0, 0.0, 3.052527]], "positions": [[0.15338, 1.749455, 0.0], [2.728299, 1.857822, 0.0], [0.085904, 5.69569, 0.0], [2.79803, 6.204079, 0.0], [0.155635, 10.041948, 0.0], [2.730554, 10.150314, 0.0], [4.316944, 0.107835, 1.526264], [1.409403, 3.697843, 1.526264], [4.307347, 3.949836, 1.526264], [-1.423413, 7.949934, 1.526264], [1.474531, 8.201926, 1.526264], [-1.433009, 11.791934, 1.526264], [2.915668, 4.030594, 0.0], [-0.031733, 7.869175, 0.0], [1.305074, 1.728429, 1.526264], [1.57886, 10.17134, 1.526264], [4.338338, 1.009316, 0.0], [-1.454404, 10.890453, 0.0], [0.005141, 4.781101, 1.526264], [2.878793, 7.118669, 1.526264]]}}, {"material": "β-Al₀.₇₅In₀.₂₅GaO₃", "is_an_ordered_model_of_an_alloy": true, "strains_along_the_cell_vectors_in_the_plane_percent": [0.33, -0.11], "principal_strains_in_the_plane_percent": [-0.4, 0.45], "strain_along_the_growth_percent": -0.47, "mean_bonds_A": {"In–O": 2.131, "Al–O": 1.947, "Ga–O in tetrahedra": 1.845}, "electronic_permittivity_r2scan": 3.49, "share_of_exact_exchange": 0.286, "orbitals_of_the_edges_r2scan": {"valence": {"O 2p": 0.982, "Ga 3d": 0.01}, "conduction": {"O 2s": 0.293, "O 2p": 0.073, "In 5s": 0.152, "Al 3s": 0.122, "Ga 4s": 0.344, "Ga 4p": 0.009}}, "gap_eV": {"r²SCAN": 3.34, "HSE06": 4.446, "dielectric-dependent hybrid": 5.54, "that hybrid with spin–orbit coupling": 5.541}, "structure_before_relaxing_A": {"symbols": ["O", "O", "O", "O", "O", "O", "O", "O", "O", "O", "O", "O", "In", "Al", "Al", "Al", "Ga", "Ga", "Ga", "Ga"], "cell": [[5.809, 0.0, 0.0], [-2.925066, 11.899769, 0.0], [0.0, 0.0, 3.036584]], "positions": [[0.156354, 1.963462, 0.0], [2.764431, 2.05866, 0.0], [0.04208, 5.902285, 0.0], [2.841854, 5.997484, 0.0], [0.119503, 9.841109, 0.0], [2.72758, 9.936307, 0.0], [4.304387, 0.047599, 1.518292], [1.582036, 3.891225, 1.518292], [4.190113, 3.986423, 1.518292], [-1.306179, 7.913346, 1.518292], [1.301898, 8.008545, 1.518292], [-1.420453, 11.85217, 1.518292], [2.990452, 4.045922, 0.0], [-0.106518, 7.853848, 0.0], [1.356015, 1.903963, 1.518292], [1.527919, 9.995806, 1.518292], [4.354899, 1.070979, 0.0], [-1.470965, 10.82879, 0.0], [-0.008432, 4.878905, 1.518292], [2.892366, 7.020864, 1.518292]]}, "structure_after_relaxing_A": {"symbols": ["O", "O", "O", "O", "O", "O", "O", "O", "O", "O", "O", "O", "In", "Al", "Al", "Al", "Ga", "Ga", "Ga", "Ga"], "cell": [[5.809, 0.0, 0.0], [-2.925066, 11.899769, 0.0], [0.0, 0.0, 3.022739]], "positions": [[0.15985, 1.788533, 0.0], [2.67447, 1.894332, 0.0], [0.103557, 6.046515, 0.0], [2.884004, 6.193272, 0.0], [0.131325, 9.831869, 0.0], [2.664184, 9.924604, 0.0], [4.281966, -0.064807, 1.511369], [1.447358, 3.770588, 1.511369], [4.373419, 3.959601, 1.511369], [-1.195848, 7.972576, 1.511369], [1.287106, 8.108012, 1.511369], [-1.465964, 11.813845, 1.511369], [2.966669, 4.07, 0.0], [-0.04586, 7.923644, 0.0], [1.293832, 1.773036, 1.511369], [1.485024, 10.006735, 1.511369], [4.314647, 0.98351, 0.0], [-1.50261, 10.774258, 0.0], [0.042886, 4.99252, 1.511369], [2.939327, 7.235049, 1.511369]]}}], "superlattice": {"thicknesses_A": {"β-Al₀.₇₅In₀.₂₅GaO₃": 10.6, "β-Al₁.₅In₀.₅O₃": 10.7}, "atoms_held": [2, 5, 9, 12, 16, 19, 22, 25, 29, 32, 36, 39, 44, 47, 50, 53, 58, 61, 64, 67, 71, 74, 78, 81, 85, 88, 93, 96, 100, 103, 107, 110, 113, 116, 121, 124, 127, 130, 135, 138], "structure_before_relaxing_A": {"symbols": ["O", "O", "O", "O", "O", "O", "O", "O", "O", "O", "O", "O", "O", "O", "O", "O", "O", "O", "O", "O", "O", "O", "O", "O", "O", "O", "O", "O", "O", "O", "O", "O", "O", "O", "O", "O", "O", "O", "O", "O", "O", "O", "In", "In", "In", "In", "Al", "Al", "Al", "Al", "Al", "Al", "Al", "Al", "Al", "Al", "Ga", "Ga", "Ga", "Ga", "Ga", "Ga", "Ga", "Ga", "Ga", "Ga", "Ga", "Ga", "Ga", "Ga", "O", "O", "O", "O", "O", "O", "O", "O", "O", "O", "O", "O", "O", "O", "O", "O", "O", "O", "O", "O", "O", "O", "O", "O", "O", "O", "O", "O", "O", "O", "O", "O", "O", "O", "O", "O", "O", "O", "O", "O", "O", "O", "In", "In", "In", "In", "In", "In", "In", "Al", "Al", "Al", "Al", "Al", "Al", "Al", "Al", "Al", "Al", "Al", "Al", "Al", "Al", "Al", "Al", "Al", "Al", "Al", "Al", "Al"], "cell": [[5.809, 0.0, 0.0], [-2.925066, 11.899769, 0.0], [0.0, 0.0, 21.263431]], "positions": [[0.15985, 1.788533, 0.0], [0.15985, 1.788533, 3.022739], [0.15985, 1.788533, 6.045478], [0.15985, 1.788533, 9.068217], [2.67447, 1.894332, 3.022739], [2.67447, 1.894332, 6.045478], [2.67447, 1.894332, 9.068217], [0.103557, 6.046515, 0.0], [0.103557, 6.046515, 3.022739], [0.103557, 6.046515, 6.045478], [0.103557, 6.046515, 9.068217], [2.884004, 6.193272, 3.022739], [2.884004, 6.193272, 6.045478], [2.884004, 6.193272, 9.068217], [0.131325, 9.831869, 0.0], [0.131325, 9.831869, 3.022739], [0.131325, 9.831869, 6.045478], [0.131325, 9.831869, 9.068217], [2.664184, 9.924604, 3.022739], [2.664184, 9.924604, 6.045478], [2.664184, 9.924604, 9.068217], [1.3569, 11.834962, 1.511369], [1.3569, 11.834962, 4.534108], [1.3569, 11.834962, 7.556847], [1.447358, 3.770588, 1.511369], [1.447358, 3.770588, 4.534108], [1.447358, 3.770588, 7.556847], [1.447358, 3.770588, 10.579586], [4.373419, 3.959601, 1.511369], [4.373419, 3.959601, 4.534108], [4.373419, 3.959601, 7.556847], [-1.195848, 7.972576, 1.511369], [-1.195848, 7.972576, 4.534108], [-1.195848, 7.972576, 7.556847], [-1.195848, 7.972576, 10.579586], [1.287106, 8.108012, 1.511369], [1.287106, 8.108012, 4.534108], [1.287106, 8.108012, 7.556847], [-1.465964, 11.813845, 1.511369], [-1.465964, 11.813845, 4.534108], [-1.465964, 11.813845, 7.556847], [-1.465964, 11.813845, 10.579586], [2.966669, 4.07, 0.0], [2.966669, 4.07, 3.022739], [2.966669, 4.07, 6.045478], [2.966669, 4.07, 9.068217], [-0.04586, 7.923644, 3.022739], [-0.04586, 7.923644, 6.045478], [-0.04586, 7.923644, 9.068217], [1.293832, 1.773036, 1.511369], [1.293832, 1.773036, 4.534108], [1.293832, 1.773036, 7.556847], [1.485024, 10.006735, 1.511369], [1.485024, 10.006735, 4.534108], [1.485024, 10.006735, 7.556847], [1.485024, 10.006735, 10.579586], [4.314647, 0.98351, 0.0], [4.314647, 0.98351, 3.022739], [4.314647, 0.98351, 6.045478], [4.314647, 0.98351, 9.068217], [-1.50261, 10.774258, 3.022739], [-1.50261, 10.774258, 6.045478], [-1.50261, 10.774258, 9.068217], [0.042886, 4.99252, 1.511369], [0.042886, 4.99252, 4.534108], [0.042886, 4.99252, 7.556847], [2.939327, 7.235049, 1.511369], [2.939327, 7.235049, 4.534108], [2.939327, 7.235049, 7.556847], [2.939327, 7.235049, 10.579586], [0.15338, 1.749455, 12.10585], [0.15338, 1.749455, 15.158377], [0.15338, 1.749455, 18.210904], [2.728299, 1.857822, 12.10585], [2.728299, 1.857822, 15.158377], [2.728299, 1.857822, 18.210904], [2.728299, 1.857822, -0.0], [0.085904, 5.69569, 12.10585], [0.085904, 5.69569, 15.158377], [0.085904, 5.69569, 18.210904], [2.79803, 6.204079, 12.10585], [2.79803, 6.204079, 15.158377], [2.79803, 6.204079, 18.210904], [2.79803, 6.204079, -0.0], [0.155635, 10.041948, 12.10585], [0.155635, 10.041948, 15.158377], [0.155635, 10.041948, 18.210904], [2.730554, 10.150314, 12.10585], [2.730554, 10.150314, 15.158377], [2.730554, 10.150314, 18.210904], [2.730554, 10.150314, -0.0], [4.316944, 0.107835, 10.579587], [4.316944, 0.107835, 13.632114], [4.316944, 0.107835, 16.684641], [4.316944, 0.107835, 19.737168], [1.409403, 3.697843, 13.632114], [1.409403, 3.697843, 16.684641], [1.409403, 3.697843, 19.737168], [4.307347, 3.949836, 10.579587], [4.307347, 3.949836, 13.632114], [4.307347, 3.949836, 16.684641], [4.307347, 3.949836, 19.737168], [-1.423413, 7.949934, 13.632114], [-1.423413, 7.949934, 16.684641], [-1.423413, 7.949934, 19.737168], [1.474531, 8.201926, 10.579587], [1.474531, 8.201926, 13.632114], [1.474531, 8.201926, 16.684641], [1.474531, 8.201926, 19.737168], [-1.433009, 11.791934, 13.632114], [-1.433009, 11.791934, 16.684641], [-1.433009, 11.791934, 19.737168], [2.915668, 4.030594, 12.10585], [2.915668, 4.030594, 15.158377], [2.915668, 4.030594, 18.210904], [-0.031733, 7.869175, 12.10585], [-0.031733, 7.869175, 15.158377], [-0.031733, 7.869175, 18.210904], [-0.031733, 7.869175, -0.0], [1.305074, 1.728429, 10.579587], [1.305074, 1.728429, 13.632114], [1.305074, 1.728429, 16.684641], [1.305074, 1.728429, 19.737168], [1.57886, 10.17134, 13.632114], [1.57886, 10.17134, 16.684641], [1.57886, 10.17134, 19.737168], [4.338338, 1.009316, 12.10585], [4.338338, 1.009316, 15.158377], [4.338338, 1.009316, 18.210904], [-1.454404, 10.890453, 12.10585], [-1.454404, 10.890453, 15.158377], [-1.454404, 10.890453, 18.210904], [-1.454404, 10.890453, -0.0], [0.005141, 4.781101, 10.579587], [0.005141, 4.781101, 13.632114], [0.005141, 4.781101, 16.684641], [0.005141, 4.781101, 19.737168], [2.878793, 7.118669, 13.632114], [2.878793, 7.118669, 16.684641], [2.878793, 7.118669, 19.737168]]}, "structure_after_relaxing_A": {"symbols": ["O", "O", "O", "O", "O", "O", "O", "O", "O", "O", "O", "O", "O", "O", "O", "O", "O", "O", "O", "O", "O", "O", "O", "O", "O", "O", "O", "O", "O", "O", "O", "O", "O", "O", "O", "O", "O", "O", "O", "O", "O", "O", "In", "In", "In", "In", "Al", "Al", "Al", "Al", "Al", "Al", "Al", "Al", "Al", "Al", "Ga", "Ga", "Ga", "Ga", "Ga", "Ga", "Ga", "Ga", "Ga", "Ga", "Ga", "Ga", "Ga", "Ga", "O", "O", "O", "O", "O", "O", "O", "O", "O", "O", "O", "O", "O", "O", "O", "O", "O", "O", "O", "O", "O", "O", "O", "O", "O", "O", "O", "O", "O", "O", "O", "O", "O", "O", "O", "O", "O", "O", "O", "O", "O", "O", "In", "In", "In", "In", "In", "In", "In", "Al", "Al", "Al", "Al", "Al", "Al", "Al", "Al", "Al", "Al", "Al", "Al", "Al", "Al", "Al", "Al", "Al", "Al", "Al", "Al", "Al"], "cell": [[5.809, 0.0, 0.0], [-2.925066, 11.899769, 0.0], [0.0, 0.0, 21.263431]], "positions": [[0.179742, 1.794226, -0.021136], [0.169813, 1.794853, 3.018953], [0.15985, 1.788533, 6.045478], [0.172612, 1.788606, 9.079244], [2.672291, 1.876918, 3.034031], [2.67447, 1.894332, 6.045478], [2.676122, 1.884785, 9.072473], [0.100114, 5.766976, -0.113148], [0.089832, 6.022587, 2.989499], [0.103557, 6.046515, 6.045478], [0.09928, 5.98607, 9.169578], [2.842636, 6.140444, 3.055614], [2.884004, 6.193272, 6.045478], [2.841786, 6.140628, 9.039481], [0.140149, 10.024317, -0.010206], [0.139375, 9.858139, 3.042532], [0.131325, 9.831869, 6.045478], [0.137749, 9.864224, 9.046705], [2.664815, 9.984603, 3.034509], [2.664184, 9.924604, 6.045478], [2.657281, 10.015702, 9.066558], [1.370955, 11.892654, 1.508139], [1.3569, 11.834962, 4.534108], [1.352892, 11.856078, 7.562026], [1.454862, 3.731928, 1.514005], [1.447358, 3.770588, 4.534108], [1.444127, 3.77008, 7.554245], [1.415278, 3.757408, 10.584343], [4.329888, 3.916783, 1.493652], [4.373419, 3.959601, 4.534108], [4.378442, 3.969563, 7.556161], [-1.301778, 7.999929, 1.72259], [-1.195848, 7.972576, 4.534108], [-1.186945, 7.941056, 7.533276], [-1.297206, 8.004069, 10.367848], [1.339402, 8.157823, 1.634954], [1.287106, 8.108012, 4.534108], [1.293446, 8.106604, 7.558592], [-1.458846, 11.8046, 1.462534], [-1.465964, 11.813845, 4.534108], [-1.462991, 11.820693, 7.555706], [-1.451108, 11.807058, 10.635331], [2.92573, 4.062327, -0.019295], [2.961993, 4.032399, 3.031791], [2.966669, 4.07, 6.045478], [2.964261, 4.031607, 9.066479], [-0.038673, 7.941352, 3.083048], [-0.04586, 7.923644, 6.045478], [-0.030232, 7.9308, 9.009166], [1.304169, 1.750939, 1.500644], [1.293832, 1.773036, 4.534108], [1.292328, 1.770914, 7.553279], [1.530819, 10.079294, 1.507859], [1.485024, 10.006735, 4.534108], [1.486099, 10.032249, 7.565541], [1.528732, 10.094575, 10.599401], [4.325746, 1.012695, -0.022777], [4.325212, 0.993724, 3.035253], [4.314647, 0.98351, 6.045478], [4.326036, 0.989878, 9.083233], [-1.48868, 10.79398, 3.005812], [-1.50261, 10.774258, 6.045478], [-1.486898, 10.80511, 9.088835], [0.024646, 4.897866, 1.515534], [0.042886, 4.99252, 4.534108], [0.047485, 5.006676, 7.585703], [2.904106, 7.176339, 1.552542], [2.939327, 7.235049, 4.534108], [2.942632, 7.220498, 7.55745], [2.909656, 7.174787, 10.545744], [0.139866, 1.759871, 12.113769], [0.15338, 1.749455, 15.158377], [0.151413, 1.757863, 18.203625], [2.730927, 1.875726, 12.092226], [2.728299, 1.857822, 15.158377], [2.726344, 1.857506, 18.211674], [2.672969, 1.888535, -0.014495], [0.102913, 5.725237, 12.147025], [0.085904, 5.69569, 15.158377], [0.080525, 5.704221, 18.190017], [2.847781, 6.222429, 12.139114], [2.79803, 6.204079, 15.158377], [2.804468, 6.211615, 18.210581], [2.854913, 6.222295, -0.039245], [0.14065, 10.01643, 12.108034], [0.155635, 10.041948, 15.158377], [0.155643, 10.032212, 18.192818], [2.728071, 10.070287, 12.102427], [2.730554, 10.150314, 15.158377], [2.737482, 10.122853, 18.196929], [2.725967, 10.068091, -0.001772], [4.299579, 0.02488, 10.645027], [4.315591, 0.093172, 13.635756], [4.316944, 0.107835, 16.684641], [4.317702, 0.054532, 19.673627], [1.417969, 3.697603, 13.62923], [1.409403, 3.697843, 16.684641], [1.417244, 3.71008, 19.715093], [4.359129, 4.004498, 10.588648], [4.314352, 3.938399, 13.638066], [4.307347, 3.949836, 16.684641], [4.316962, 3.926521, 19.720244], [-1.424802, 7.983519, 13.620821], [-1.423413, 7.949934, 16.684641], [-1.442202, 8.01035, 19.741244], [1.346953, 8.166411, 10.45751], [1.454068, 8.197512, 13.620593], [1.474531, 8.201926, 16.684641], [1.44953, 8.19786, 19.744079], [-1.442389, 11.791027, 13.630189], [-1.433009, 11.791934, 16.684641], [-1.449275, 11.784032, 19.724466], [2.937826, 4.055178, 12.099006], [2.915668, 4.030594, 15.158377], [2.917113, 4.038395, 18.20468], [-0.068926, 7.856356, 12.055793], [-0.031733, 7.869175, 15.158377], [-0.041116, 7.866063, 18.218315], [-0.082284, 7.878715, 0.037519], [1.300603, 1.75581, 10.604465], [1.299932, 1.735832, 13.632924], [1.305074, 1.728429, 16.684641], [1.313576, 1.733692, 19.717059], [1.566133, 10.148527, 13.640043], [1.57886, 10.17134, 16.684641], [1.575626, 10.132275, 19.716322], [4.330014, 1.005405, 12.121415], [4.338338, 1.009316, 15.158377], [4.338613, 1.016854, 18.194912], [-1.473536, 10.860467, 12.125219], [-1.454404, 10.890453, 15.158377], [-1.454335, 10.875415, 18.200802], [-1.476431, 10.862357, -0.029885], [0.035747, 4.885674, 10.585366], [0.010036, 4.776965, 13.640818], [0.005141, 4.781101, 16.684641], [0.00548, 4.773131, 19.697388], [2.87755, 7.145405, 13.648623], [2.878793, 7.118669, 16.684641], [2.873684, 7.150806, 19.718424]]}}, "run_times": ["r²SCAN relaxation of a strained layer in the DFT code, 2 runs (20 atoms): 20 to 59 s each on 16 vCPUs (AMD EPYC).", "r²SCAN bands and permittivity of a strained layer in the DFT code, 2 runs (20 atoms): 238 to 622 s each on 16 vCPUs (AMD EPYC, Intel Xeon).", "r²SCAN, HSE06, dielectric-dependent hybrid and spin–orbit levels of a strained layer in the DFT code, 2 runs (20 atoms): 62 to 78 s each on 16 vCPUs (AMD EPYC).", "r²SCAN relaxation of the superlattice (140 atoms): 422 s on 16 vCPUs (Intel Xeon)."]}